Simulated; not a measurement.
{"formula": "Y3CuGeS7", "space_group": "P6_3", "property": "effective masses", "method": {"name": "r²SCAN without spin–orbit coupling or phonons, as the bare bands' conductivity masses, averaged over each edge's carriers at 300 K", "program": "The DFT code and BoltzTraP2 26.3.1", "known_error": "In our tests against HSE06 with spin–orbit coupling, r²SCAN's mean masses were 8% off for the electrons of 12 semiconductors and 13% off for the holes of nine, which were mostly too light."}, "notes": ["A carrier's mass is the harmonic mean over directions.", "The distance to the next band is the least at one k-point, among the states within 0.1 eV of the edge.", "Coordinates of k are in the reciprocal axes of the conventional cell.", "The remaining notes are on the crystal's structure and ground state.", "r²SCAN puts Cu's and Ag's filled d levels too high, so such a compound's gap is typically 0.6 to 1.1 eV too narrow, and can close."], "values": {"electron_mass_mₑ": 0.79, "electron_masses_by_direction_mₑ": {"in the ab plane": 1.2, "along c": 0.47}, "electron_density_of_states_mass_mₑ": 1.3, "effective_density_of_conduction_states_at_300_K_per_cm3": 3.7e+19, "conduction_bottom_at": "near k = (0, 0, 0.33)", "distance_to_the_next_conduction_band_eV": 0.37, "hole_mass_mₑ": 1.3, "hole_masses_by_direction_mₑ": {"in the ab plane": 0.98, "along c": 3.5}, "hole_density_of_states_mass_mₑ": 2.1, "effective_density_of_valence_states_at_300_K_per_cm3": 7.7e+19, "valence_top_at": "near k = (0, 0, 0.33)", "distance_to_the_next_valence_band_eV": 0.0}, "structure": {"cell": {"a": 9.844, "c": 5.855}, "sites": [["Y", "6c", 0.1359, 0.3582, 0], ["Cu", "2a", 0, 0, 0.0673], ["Ge", "2b", "1/3", "2/3", 0.4185], ["S", "2b", "1/3", "2/3", 0.7929], ["S", "6c", 0.0987, 0.577, 0.2593], ["S", "6c", 0.1013, 0.2581, 0.5462]], "relaxed_in": "r²SCAN", "starting_structure": "a calculated one from the Materials Project"}, "ground_state": {"method": "r²SCAN", "program": "dft", "energy_above_hull_meV_per_atom": 0, "magnetic_order": "none"}, "run_times": {"this_property": ["r²SCAN single point with band energies, 6 runs (24 atoms, 36 k-points): from 15 s (bands at 20 k-points) to 84 s (bands at 320 k-points) on 16 vCPUs, summing to 5.7 min.", "r²SCAN single point with band energies (24 atoms, 36 k-points, bands at 2 k-points): 24 s on 4 vCPUs (AMD EPYC).", "BoltzTraP2, band interpolation and Boltzmann transport (24 atoms, 7 bands, 642 irreducible k-points): 16 s on 4 vCPUs (AMD EPYC).", "Together these used 93 vCPU-minutes."]}}